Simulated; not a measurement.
{"film": "amorphous In–Ga–Zn oxide (In:Ga:Zn = 5:1:6)", "defect": "one added H", "method": "Plane-wave PAW DFT in VASP 6.6.1, with the potentials In_d, Ga_d_GW, Zn, O and H, at 450 eV, in a periodic amorphous cell of about 72 metal atoms, made self-consistent at the one k-point (¼, ¼, ¼). Each run begins with a rough one in PBEsol, which in a charged cell gives a BRMIX warning, as it starts from neutral atoms. Every run is a single point at a structure that r²SCAN relaxed in our DFT code, in a cell that a learned potential had quenched. A defect's structure is a minimum from a search about one site. It needn't be the lowest there, nor its charge the stable one. The cell has one defect for about 100 O, and a uniform background cancels any charge. Its O are matched to the perfect film's by the least movement, which also names any vacant site, and a distance from the defect is from the nearest of that site and its H. r²SCAN and LAK are meta-GGAs, and HSE06 is a screened hybrid. A quadrupole coupling, as NMR sees it, is C_Q = eQV_zz/h, where V_zz is the largest principal value in size of the electric field gradient at the nucleus, with the atoms at rest and no spin. η is that tensor's asymmetry, from 0 to 1, and near 1 the sign of C_Q means little. Q is 2.85783 for ²H, −25.58 for ¹⁷O, 772 for ¹¹⁵In, 107 for ⁷¹Ga and 122 for ⁶⁷Zn, in mb (Pyykkö, Mol. Phys. 116, 1328, 2018), the last good to 8%. The cores are frozen, so their polarisation is left out. The atoms described are any H, any hydroxyl's O, the nearest metal to any H on metal and, where electrons are trapped, the nearby metal or pair of metals whose spheres gain most s electrons in r²SCAN. Beside an H, those must also match the metals that hold the electrons in our DFT code. If that leaves no O or no metal, the most changed one is added, which is that within 4 Å whose 1s level the defect moves most, up or down. In, Ga and Zn count as bonded to O within 2.65, 2.35 and 2.5 Å, and to H within 2.45, 2.2 and 2.25, and H to O within 1.3.", "film's_making": "The film is modelled by 7 cubic, periodic and stoichiometric cells of 162 atoms, with no surface and no hydrogen of their own. A learned potential cooled each from a melt, at 10 K/ps from 1,900 to 700 K, at no pressure. 1 more of this film's cells was dropped for beginning to crystallise. r²SCAN relaxed the cells to zero pressure, though a cube keeps a shear stress of about 1 GPa, and aged them: it put a vacancy (neutral, and +2) or a proton at each O, or a hydride beside each metal atom, relaxed, undid that and relaxed again, and kept any form that was over 0.04 eV lower with no O–O or metal–metal bond. A wider search can still find lower ones. A sputtered or ALD film isn't made so, and its structure may differ.", "known_errors": "Against PySCF's r²SCAN with all electrons in 11 small molecules, the gradients at In, Ga and Zn were on average 10 to 12% too small with the usual potentials, and 2 to 4% with semicore ones, which free the next s and p shells. With either they were about 4% too small at O, and 3% too large at H. In four cells of amorphous InGaZnO₄, semicore potentials raised In's by 10%, Ga's by 9% and Zn's by 4%. No value here is corrected for that. In five defects' cells with the usual potentials, a cutoff of 600 eV or four k-points moved an element's in r²SCAN by under 1% on average. No larger cell was tried, and no second code has repeated a film.", "lab_check": "Against seven measured couplings of Zn, Ga and O in crystalline oxides and hydroxides, r²SCAN's median miss was 20%, which misses our bar of 15%, LAK's 20% and HSE06's 18%. r²SCAN's were 20 to 26% too small at three Ga, 43% at the one Zn, and up to 17% too large at three O. With semicore potentials, which we tried afterwards, its median miss was 18%. We found none at In or H, or in a film.", "series": "Quadrupole couplings: added H atoms in amorphous In–Ga–Zn oxide (In:Ga:Zn = 5:1:6)", "cell": {"name": "cell 4, site 151", "atoms_with_no_defect": "In30 Ga6 Zn36 O90", "side_Å": 12.75, "film's_density_g/cm³": 6.14}, "charge": "−1", "hydrogen_is": "a hydroxyl", "atoms_within_4_Å_of_the_defect_or_described_below,_by_their_numbers_in_this_cell,_xyz_in_Å": "H 162: 0.00 0.00 0.00; O 131: -0.75 0.62 -0.03; O 158: 1.53 -0.99 -0.90; Zn 57: -1.56 0.06 -1.80; Ga 30: -0.02 2.38 -0.85; O 127: 1.56 2.07 0.07; Zn 41: 1.51 1.08 1.83; In 18: -1.30 -1.97 1.46; O 84: -0.43 1.65 -2.49; In 12: 2.66 0.76 -1.22; O 97: 2.24 -0.80 2.03; O 122: -0.04 1.50 2.83; In 29: -1.64 2.16 1.74; Zn 67: 0.78 -1.97 -2.42; In 26: 2.08 -2.39 0.66; O 138: 0.13 -3.34 0.42; O 142: -0.86 -1.16 -3.06; Zn 48: -3.37 -0.29 0.54; O 151: -1.49 3.17 -0.05; O 143: -3.43 0.16 -1.45; O 123: -0.26 -1.68 3.43; Zn 65: 0.37 0.37 -3.89", "about_this_form": ["A wider search in r²SCAN has since found a lower form at this site and charge.", "In r²SCAN this form's highest filled level lies over the conduction edge or within 0.3 eV of it, so in a larger cell the band may take its electrons.", "Its H is bonded as at charge +1, and metals nearby trap the two further electrons. Except in Ga-rich films with no In, such forms nearly always lie over their site's form at +1 in HSE06, even with the Fermi level at the conduction edge."], "nuclei": [{"nucleus": "²H of atom 162", "is": "a hydroxyl's H", "neighbours_(and_how_many_O_each_metal_has)": "nearest O at 0.978 and 2.03 Å; its O has Zn at 2.03 Å (4 O), Ga at 2.08 Å (5 O), In at 2.51 Å (5 O)", "C_Q_MHz": {"r²SCAN": 0.259, "LAK": 0.258, "HSE06": 0.261}, "η": {"r²SCAN": 0.03, "LAK": 0.03, "HSE06": 0.03}}, {"nucleus": "¹⁷O of atom 131", "is": "a hydroxyl's O", "neighbours_(and_how_many_O_each_metal_has)": "Zn at 2.03 Å (4 O), Ga at 2.08 Å (5 O), In at 2.51 Å (5 O); H at 0.978 Å", "from_the_defect_Å": 0.98, "in_the_perfect_film": "Zn at 2.00 Å (4 O), In at 2.04 Å (4 O), Zn at 2.05 Å (4 O)", "moved_from_there_Å": 1.3, "in_the_perfect_film_in_r²SCAN": {"C_Q_MHz": -4.01, "η": 0.51}, "C_Q_MHz": {"r²SCAN": -6.18, "LAK": -6.54, "HSE06": -6.25}, "η": {"r²SCAN": 0.39, "LAK": 0.36, "HSE06": 0.41}}, {"nucleus": "¹¹⁵In of atom 18", "is": "a metal with a share of the trapped electrons", "neighbours": "O at 2.16, 2.23 and 2.25 Å; nearest metal Zn at 2.83 Å", "from_the_defect_Å": 2.78, "in_the_perfect_film": "O at 2.04, 2.09, 2.11 and 2.12 Å; nearest metal Zn at 3.28 Å", "moved_from_there_Å": 0.32, "s_electrons_gained_in_r²SCAN": 0.22, "in_the_perfect_film_in_r²SCAN": {"C_Q_MHz": -233, "η": 0.96}, "C_Q_MHz": {"r²SCAN": -262, "LAK": -275, "HSE06": -283}, "η": {"r²SCAN": 0.76, "LAK": 0.71, "HSE06": 0.71}}], "other_atoms_within_4_Å": {"columns": "the atom (and its neighbours), its distance from the defect in Å, C_Q in MHz in the perfect film in r²SCAN, the same here in r²SCAN, LAK and HSE06, and η here in r²SCAN", "rows": ["O 158 (In2Zn) 2.03 4.95 4.02 3.75 4.22 0.48", "Zn 57 (4 O) 2.39 -21.8 30.8 31.3 31.1 0.53", "Ga 30 (5 O, was 4 O) 2.53 22.2 18.2 18.5 18.9 0.20", "O 127 (InGaZn) 2.60 4.19 3.53 3.38 3.64 0.24", "Zn 41 (4 O) 2.60 -13.7 -15.0 -15.2 -15.6 0.58", "O 84 (GaZn3) 3.02 4.07 -3.36 -3.23 -3.49 0.69", "In 12 (5 O) 3.02 229 227 224 241 0.36", "O 97 (InZn3) 3.13 -2.45 -2.99 -2.78 -3.19 0.39", "O 122 (InZn2) 3.20 4.52 4.31 4.00 4.50 0.43", "In 29 (5 O, was 4 O) 3.22 195 199 198 209 0.43", "Zn 67 (4 O) 3.22 28.8 28.6 29.2 29.2 0.43", "In 26 (5 O) 3.23 193 -135 -134 -140 0.46", "O 138 (In2Zn2) 3.37 -3.83 2.82 2.66 2.94 0.62", "O 142 (Zn4) 3.38 -1.99 -1.76 -1.62 -1.81 0.88", "Zn 48 (3 O, was 4 O) 3.43 15.7 18.0 17.6 17.3 0.15", "O 151 (In2Ga) 3.51 5.04 4.67 4.29 4.99 0.55", "O 143 (InZn3) 3.73 -1.83 -2.60 -2.47 -2.62 0.90", "O 123 (In2Zn2) 3.83 2.80 2.08 1.99 2.11 0.25", "Zn 65 (5 O) 3.93 -12.4 -14.0 -14.4 -14.3 0.02"]}, "run_times": ["r²SCAN ground state, with core levels and field gradients, in VASP, 2 runs (162 to 163 atoms): 542 to 558 s each on 16 vCPUs (AMD EPYC, Intel Xeon).", "LAK ground state, with core levels and field gradients, in VASP (163 atoms): 497 s on 16 vCPUs (Intel Xeon).", "HSE06 ground state, with core levels and field gradients, in VASP (163 atoms): 2,678 s on 16 vCPUs (Intel Xeon)."]}